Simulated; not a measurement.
{"formula": "RbFe(HPO3)2", "space_group": "P6_3mc", "property": "relaxed structure and formation energy", "method": {"name": "r²SCAN+U (U = 2.5 eV on Fe)", "program": "dft", "known_error": "On oxides and halides with a U in our tests, it missed measured formation enthalpies by 0.03 eV per atom and volumes by 1% on average. Its competing phases and elements may have used any of our builds. Put on one zero, their energies agreed within 0.13 meV per atom in nine of ten, but about one magnetic run in fifty ended in another state."}, "notes": ["A learned potential took the relaxation's first steps, and DFT finished it. No distortion of lower symmetry was looked for, except any that an order of spins or orbitals brings, so the crystal may be unstable against one.", "The hull is built from a list of measured and predicted phases of these elements, in the same method. Most of those were relaxed by a learned potential and then loosely by DFT, which in a few left the potential's cell as it was.", "The energies of the metals with a U, and of O₂, F₂ and Cl₂, each have a shift that is fitted to measured formation enthalpies.", "A label such as H1 counts that element's sites, in the structure's order.", "The formation energy is relative to bcc Rb, Fe's fitted energy, H₂ molecules, black P (measured enthalpies usually start from red P or else from white P, which lies higher) and O₂'s fitted energy.", "Our list of phases has no other structure of this formula, so none was compared.", "Its gap is called direct or indirect in the zone of the magnetic cell, which is twice as large as the crystal's primitive cell and folds its bands.", "In our tests on oxides, the gap in r²SCAN with a U missed measured ones by 0.5 eV on average, and was about as often too wide as too narrow.", "r²SCAN+U can choose the wrong magnetic order, or give one to a crystal that really has none."], "values": {"formation_energy_eV_per_atom": -1.918, "energy_above_hull_meV_per_atom": 26, "band_gap_eV": 2.59, "gap_is_direct": true, "least_direct_gap_eV": 2.59, "density_g_per_cm3": 3.16, "volume_Å3_per_atom": 13.18, "magnetic_order": "antiferromagnetic", "kind_of_order_is_decided_in_this_method": true, "net_moment_μB_per_formula_unit": 0.0, "dimensions_of_bonding": 3, "is_polar": true, "nearest_neighbours_Å": {"H–P": 1.39, "P–O": 1.52, "Fe–O": 2.01, "Rb–O": 3.04}, "neighbours": {"Rb": "9 O at 3.04 Å and 3 H at 3.19 Å", "Fe": "6 O (3 at 2.01 and 3 at 2.02 Å) [FeO₆ octahedron]", "H1": "1 P at 1.39 Å", "H2": "1 P at 1.40 Å and 3 Rb at 3.19 Å", "P1 and P2": "1 H at 1.39 to 1.40 Å and 3 O at 1.52 to 1.54 Å", "O1": "1 P at 1.54 Å, 1 Fe at 2.02 Å (P–O–Fe 126°) and 2 Rb at 3.04 Å", "O2": "1 P at 1.52 Å, 1 Fe at 2.01 Å (P–O–Fe 159°) and 1 Rb at 3.04 Å"}, "shortest_distances_of_other_pairs_Å": {"Rb–Fe": 3.75}, "lowest_mixture_of_other_formulas": [{"formula": "RbH2PO4", "space_group": "Fdd2", "share_of_atoms": 0.292, "formation_energy_eV_per_atom": -2.034, "structure_is_from": "the Materials Project"}, {"formula": "Rb2FeP2O7", "space_group": "P-42_1m", "share_of_atoms": 0.281, "formation_energy_eV_per_atom": -2.417, "structure_is_by_analogy": true}, {"formula": "Fe2P2O7", "space_group": "P2_1/c", "share_of_atoms": 0.201, "formation_energy_eV_per_atom": -2.231, "structure_is_from": "the Materials Project"}, {"formula": "PH3", "space_group": "Pnma", "share_of_atoms": 0.125, "formation_energy_eV_per_atom": -0.032, "structure_is_from": "our own calculations"}, {"formula": "Fe3(PO4)2", "space_group": "P2_1/c", "share_of_atoms": 0.102, "formation_energy_eV_per_atom": -2.156, "structure_is_from": "the Materials Project"}], "energy_above_that_mixture_meV_per_atom": 26}, "structure": {"cell": {"a": 5.357, "c": 12.729}, "sites": [["Rb", "2b", "1/3", "2/3", 0], ["Fe", "2b", "1/3", "2/3", 0.2948], ["H", "2a", 0, 0, 0.24], ["H", "2b", "1/3", "2/3", 0.5602], ["P", "2a", 0, 0, 0.3492], ["P", "2b", "1/3", "2/3", 0.6705], ["O", "6c", 0.1569, 0.8431, 0.3875], ["O", "6c", 0.4917, 0.5083, 0.7016]], "relaxed_in": "r²SCAN+U (U = 2.5 eV on Fe)", "before_relaxation": {"source": "a calculated one from the Materials Cloud three-dimensional crystals database, as copied in the data set Massive Atomic Diversity", "space_group": "P6_3mc", "cell": {"a": 5.365, "c": 12.616}, "sites": [["Rb", "2b", "1/3", "2/3", 0], ["Fe", "2b", "1/3", "2/3", 0.2959], ["H", "2a", 0, 0, 0.2392], ["H", "2b", "1/3", "2/3", 0.5575], ["P", "2a", 0, 0, 0.3507], ["P", "2b", "1/3", "2/3", 0.67], ["O", "6c", 0.1579, 0.8421, 0.3902], ["O", "6c", 0.4928, 0.5072, 0.702]]}}, "notes_on_the_results": {"notes": ["Through its 6 O, Fe shares corners with 6 P. Through its 1 H and 3 O, each P shares corners with 3 Fe. That count leaves out Rb.", "Occupations of the d shells' natural orbitals, out of 1 for each spin, with U = 2.5 eV on Fe: Fe, majority 1.00 × 3, 0.99 × 2 and minority 0.21 × 2, 0.09 × 2, 0.07."]}, "run_times": {"relaxation_and_ground_state": ["The learned potential PET-OMat, first guess at the structure, which DFT may not use (24 atoms): 9 s on 4 vCPUs (Intel Xeon).", "r²SCAN+U single point, 5 runs (24 atoms, spin-polarised): from 21 s (50 k-points, light settings) to 28 s (72 k-points, light settings) on 4 vCPUs (AMD EPYC), summing to 2.1 min.", "r²SCAN+U single point, 7 runs (spin-polarised): from 13 s (24 atoms, 147 k-points) to 47 s (48 atoms, 72 k-points) on 16 vCPUs (AMD EPYC), summing to 3.0 min.", "r²SCAN+U relaxation (24 atoms, 50 k-points, spin-polarised, 6 steps): 16 s on 16 vCPUs (AMD EPYC).", "r²SCAN+U single point (24 atoms, 50 k-points, light settings): 15 s on 4 vCPUs (AMD EPYC).", "r²SCAN+U single point with band energies, 2 runs (48 atoms, 72 k-points, spin-polarised): 51 s (bands at 4 k-points) and 87 s (bands at 42 k-points) on 16 vCPUs (AMD EPYC).", "Together these used 98 vCPU-minutes."]}}